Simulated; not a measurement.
{"formula": "MgFe11O18", "space_group": "P1", "property": "orbital make-up of the electronic states", "method": {"name": "r²SCAN+U (U = 2.5 eV on Fe), with Löwdin's projections of the states", "program": "our DFT code", "known_error": "In our tests on eleven compounds of Cr to Ni, VASP's U, which acts on other orbitals than our DFT code's, gave the d states 1 to 9 points more of the valence edge, in one made the lowest empty state another band's, and moved the d states' centre up by up to 0.4 eV and the anion's p down by up to 0.6 in the five where those were compared, while another choice of orbitals often changes a share by 10 to 60% of itself."}, "notes": ["Our DFT code projects the states on free atoms' orbitals, made orthogonal by Löwdin's method, and our own script averages over energy, so counts and shares are approximate.", "A shell's centre is the mean energy of the middle 80% of its filled states, over all its element's atoms, and its marks are the means around their 10% and 90% points. Its count includes its share of the bonds, so a formally empty shell has one too.", "What a shell has below the lowest energy that is counted, as in the 2s bands of N, O and F, is left out, so its count can be short.", "Energies are from the valence-band top, and states are counted down to −12 eV. A shell may have gaps between its marks, so its centre is a mean and needn't be a level. Weight in a distant band can pull a mark far out, and the centre too.", "The U lowers the filled states of the shell that it acts on and raises the empty ones, so these figures depend on its size.", "The shares of the highest filled and the lowest empty state are means over any states that are degenerate with them. Those within 0.3 eV can differ, since a flatter band nearby can outweigh that state.", "The rest of the states lies in shells that aren't named, such as most elements' outer s, or in no orbital, as between the atoms. Most metals' empty p shells aren't projected on, so their neighbours' counts and shares take in part of that weight.", "The remaining notes are on the crystal's structure and ground state.", "In our tests on oxides, the gap in r²SCAN with a U missed measured ones by 0.5 eV on average, and was about as often too wide as too narrow.", "r²SCAN+U can choose the wrong magnetic order, or give one to a crystal that really has none."], "caution": "The crystal's structure or ground state is in some doubt; see the notes after the results.", "structure": {"cell": {"a": 5.435, "b": 7.393, "c": 8.757, "alpha": 113.16, "beta": 105.23, "gamma": 95.92}, "sites": [["Mg", "1a", -0.0006, -0.0001, 0.0012], ["Fe", "1a", 0.2483, 0.8765, 0.3358], ["Fe", "1a", 0.2423, 0.3733, 0.3299], ["Fe", "1a", 0.3247, 0.832, 0.6662], ["Fe", "1a", 0.3252, 0.3314, 0.6641], ["Fe", "1a", 0.5708, 0.7136, 0.9989], ["Fe", "1a", 0.5758, 0.2027, 0.0005], ["Fe", "1a", 0.6652, 0.6664, 0.3336], ["Fe", "1a", 0.6672, 0.1693, 0.3342], ["Fe", "1a", 0.9099, 0.0433, 0.6693], ["Fe", "1a", 0.9057, 0.5467, 0.6672], ["Fe", "1a", 0.9884, 0.5062, 0.0021], ["O", "1a", 0.0141, 0.837, 0.7608], ["O", "1a", 0.0173, 0.8365, 0.4604], ["O", "1a", 0.2213, 0.5384, 0.5652], ["O", "1a", 0.212, 0.5423, 0.8744], ["O", "1a", 0.2511, 0.5669, 0.23], ["O", "1a", 0.3228, 0.1439, 0.7698], ["O", "1a", 0.3514, 0.1685, 0.4352], ["O", "1a", 0.3637, 0.1756, 0.1358], ["O", "1a", 0.5525, 0.8744, 0.5366], ["O", "1a", 0.5569, 0.8735, 0.2317], ["O", "1a", 0.5794, 0.9032, 0.8973], ["O", "1a", 0.6582, 0.4783, 0.4372], ["O", "1a", 0.6859, 0.4986, 0.0988], ["O", "1a", 0.6767, 0.508, 0.796], ["O", "1a", 0.889, 0.2226, 0.9017], ["O", "1a", 0.8926, 0.2054, 0.2057], ["O", "1a", 0.9152, 0.2358, 0.5668], ["O", "1a", 0.9877, 0.7921, 0.1021]], "relaxed_in": "r²SCAN+U (U = 2.5 eV on Fe)", "starting_structure": "a calculated one from the Alexandria database"}, "values": {"filled_shells": {"Fe 3d": {"electrons_per_atom": 5.7, "centre_eV": -5.62, "lower_mark_eV": -7.1, "upper_mark_eV": -1.8}, "O 2p": {"electrons_per_atom": 5.2, "centre_eV": -2.98, "lower_mark_eV": -6.2, "upper_mark_eV": -0.8}}, "shares_within_0.3_eV_of_the_valence_band_top_percent": {"O 2p": 76, "Fe 3d": 22, "the rest": 2}, "shares_within_0.3_eV_of_the_conduction_band_bottom_percent": {"O 2p": 70, "Fe 3d": 27, "the rest": 3}, "shares_of_the_highest_filled_state_percent": {"O 2p": 79, "Fe 3d": 19, "the rest": 2}, "shares_of_the_lowest_empty_state_percent": {"O 2p": 68, "Fe 3d": 28, "the rest": 3}, "other_spins_edge_below_the_valence_band_top_eV": 0.13, "other_spins_edge_above_the_conduction_band_bottom_eV": 2.07, "top_and_bottom_have_opposite_spins": false}, "ground_state": {"method": "r²SCAN+U", "program": "our DFT code", "energy_above_hull_meV_per_atom": 27, "magnetic_order": "ferrimagnetic"}, "notes_on_the_results": {"notes": ["The remaining notes are on the crystal's structure and ground state.", "The electrons with a U may settle in several states, and this is the lowest that a search found in this cell."]}, "run_times": {"this_property": ["Our DFT code, r²SCAN+U single point with density of states (30 atoms, 120 k-points, 792-point k-mesh for the density of states, spin-polarised): 10 min on 16 vCPUs (AMD EPYC)."]}}